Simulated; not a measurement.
{"material": "amorphous Si₅₀B₂₂Y₁₈Al₁₀ oxide", "nominal_atomic_percent": {"Al": 3.64, "B": 8.0, "O": 63.64, "Si": 18.18, "Y": 6.55}, "how_its_cells_were_made": "The learned potential PET-MAD-S 1.6 cooled 6 melts of about 99 atoms (starting temperature 4100 to 4400 K) at 110 to 120 K/ps, with its pressure corrected to DFT's, to 45% of their starting temperature, and then to 300 K in a few ps. VASP, in r²SCAN+rVV10 without spin, then relaxed each glass's atoms and volume at 0 K. Springs kept the hot anions from pairing. So fast a quench leaves more disorder than a real glass has, and the composition may really crystallise or unmix.", "caution": "Some of these results are doubtful; see the notes after them.", "cell": "Number 6 of 6. One cell's values scatter about the glass's.", "atoms_in_the_cell": {"Al": 3, "B": 8, "O": 63, "Si": 18, "Y": 7}, "structure": {"method": "A learned potential's quench, last relaxed in r²SCAN+rVV10 by our DFT code.", "cubic_cell_side_angstrom": 10.959, "positions_angstrom": {"Al": [[10.86, 0.08, 2.0], [4.51, 0.41, 0.2], [5.31, 7.17, 6.82]], "B": [[3.67, 2.42, 9.19], [0.67, 4.06, 10.2], [9.72, 6.84, 2.27], [1.16, 8.97, 0.76], [6.64, 1.19, 1.68], [8.6, 4.37, 8.09], [6.47, 5.33, 8.73], [10.51, 8.95, 6.75]], "O": [[5.26, 10.05, 1.16], [10.4, 5.17, 5.04], [0.87, 10.79, 8.88], [10.17, 6.44, 1.18], [9.18, 5.37, 7.48], [9.71, 9.98, 2.76], [2.96, 0.38, 1.26], [0.56, 10.21, 0.62], [6.72, 7.75, 5.78], [6.36, 8.89, 9.96], [9.87, 8.14, 5.83], [8.87, 3.24, 0.56], [2.58, 2.3, 3.0], [5.2, 9.61, 5.25], [1.53, 6.7, 4.74], [0.45, 4.17, 0.65], [9.3, 0.54, 9.55], [6.23, 10.47, 7.81], [3.71, 0.16, 3.83], [5.56, 5.52, 9.71], [3.14, 10.63, 6.42], [8.95, 3.02, 7.91], [1.05, 7.39, 7.96], [5.7, 7.79, 3.41], [2.81, 8.77, 4.48], [10.19, 0.86, 7.09], [4.08, 6.75, 5.64], [4.24, 3.79, 4.57], [3.17, 6.09, 8.63], [1.17, 10.96, 3.23], [6.15, 1.32, 0.38], [6.22, 2.0, 8.59], [1.38, 5.02, 6.91], [1.65, 4.18, 4.38], [0.88, 5.32, 9.62], [1.12, 8.3, 1.99], [10.04, 3.67, 2.9], [3.64, 1.86, 10.43], [9.65, 2.62, 5.29], [2.52, 2.1, 5.65], [1.72, 8.32, 10.65], [10.9, 1.69, 1.34], [7.82, 0.44, 1.84], [4.16, 10.32, 9.61], [5.26, 7.45, 0.92], [7.55, 4.51, 9.0], [3.14, 1.61, 8.19], [7.63, 1.32, 6.41], [9.44, 7.25, 3.45], [7.47, 9.65, 3.93], [3.87, 3.72, 8.96], [0.72, 2.9, 9.6], [9.86, 9.38, 7.89], [4.64, 8.39, 7.92], [3.48, 6.66, 2.92], [0.76, 9.43, 6.33], [3.29, 5.32, 0.19], [6.13, 1.85, 2.71], [5.04, 1.43, 6.32], [7.57, 8.81, 1.4], [6.34, 5.91, 7.49], [5.77, 5.31, 2.41], [8.02, 4.56, 4.54]], "Si": [[3.7, 10.04, 4.99], [2.84, 3.09, 4.39], [9.11, 1.95, 6.67], [3.46, 1.29, 6.66], [8.1, 9.93, 2.46], [5.38, 9.54, 8.84], [5.08, 6.71, 2.34], [3.98, 5.16, 9.73], [6.32, 8.72, 4.54], [6.29, 1.07, 7.32], [10.25, 10.87, 8.43], [3.11, 7.14, 4.45], [2.6, 0.69, 2.79], [6.1, 8.81, 0.63], [10.23, 3.2, 1.35], [1.59, 5.94, 8.25], [1.03, 5.26, 5.37], [9.51, 3.94, 4.38]], "Y": [[7.85, 2.1, 10.01], [0.32, 8.81, 4.16], [1.47, 1.11, 10.51], [8.54, 6.47, 5.81], [2.19, 9.13, 8.33], [6.11, 3.69, 3.67], [1.53, 6.36, 0.82]]}}, "density": {"method": "The volume that VASP's r²SCAN+rVV10 gave after the learned potential's quench.", "known_error": "It was 4% from the measured density (root mean square) in 45 oxide glasses and dense films.", "g_per_cm3": 2.91}, "thermal_conductivity": {"method": "Calculated by the harmonic theory of Allen and Feldman, in r²SCAN+rVV10 without spin, by our plane-wave PAW DFT code. That relaxed the cell's atoms again at its volume, to 0.003 eV/Å, and found its force constants by perturbation theory, at 500 eV and Γ. They were interpolated to 4×4×4 wavevectors, with the long-ranged forces of the Born charges. A mode's diffusivity sums its couplings to the others by the heat flux, and we gave that sum's delta function a Gaussian's standard deviation of 1.5 meV, which is four spacings of the lower half of the modes. The modes have Bose–Einstein statistics, and the structure is frozen at every temperature. Anharmonicity, the long free paths of sound waves, any electrons' heat and a film's interfaces are left out.", "known_error": "It usually reads low, and it failed its check on films. For about 55 bulk oxide glasses at room temperature, it gave a median 0.8 of the measured value, and 0.65 to 1.1 for eight in ten. About a quarter of those were measured as diffusivities, which we multiplied by our own heat capacities. For 19 oxide and nitride films the median was 0.8 too, but that range was 0.5 to 1.6, and it predicted the changes between one laboratory's films no better than assuming none. In–Zn and In–Ga–Zn oxides read 0.45 to 0.75, and no oxide of Hf or Zr could be checked. Other temperatures are nearly unchecked, and the cold values can be much lower still, as Si₃N₄'s was at 100 K.", "at_300_k_w_per_m_k": 0.705, "along_x_y_and_z_at_300_k_w_per_m_k": [0.641, 0.711, 0.763], "by_temperature_w_per_m_k": {"100 K": 0.365, "150 K": 0.497, "200 K": 0.588, "250 K": 0.655, "300 K": 0.705, "400 K": 0.774, "500 K": 0.817, "600 K": 0.846}}, "dielectric_response": {"method": "Perturbation theory in r²SCAN+rVV10 by our DFT code, on a shifted 2×2×2 mesh, with the ions' part from the harmonic modes at Γ. One soft mode can dominate that part in a cell.", "known_error": "These weren't themselves checked against measurements. In 356 oxide cells both constants were a median 2% above those of a method in VASP, whose static constant erred by about 25% against measured oxides. That one was 1.6 to 1.8 times too high for five of nine films with much La or Zr, and only 0.4 to 0.6 of the four highest measured constants, those of Nb₂O₅, SrTa₂O₆, LaLuO₃ and a bismuth borate.", "electronic_dielectric_constant": 2.55, "static_dielectric_constant": 6.71, "mean_born_charges_e": {"Al": 2.8, "B": 2.13, "O": -1.73, "Si": 3.24, "Y": 3.59}}, "notes_on_the_results": {"caution": ["In this cell, as last relaxed in r²SCAN+rVV10 by our DFT code, boron has only two neighbours within 2 Å at 1 of 8 sites. The learned potential's fast quench often leaves such atoms, which a real glass needn't have. In r²SCAN+rVV10, cells with them typically have a harmonic mode at 1,800 to 2,100 cm⁻¹, which cells without them lack."]}, "run_times": ["r²SCAN+rVV10 relaxation, perturbation theory with a field and Allen–Feldman sums in our DFT code (99 atoms): 392 s on 16 vCPUs (AMD EPYC)."]}